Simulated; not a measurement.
{"formula": "CaZnOSe", "space_group": "P6_3mc", "property": "piezoelectric response", "method": {"name": "r²SCAN, from the Berry phases and stresses of strained cells, the Born charges and the vibrations at Γ, at 0 K", "program": "dft", "known_error": "In our tests of r²SCAN on three crystals like wurtzite, d₃₃ was 2 to 20% from the measured one, and a soft crystal's coefficients, or those whose electrons' and atoms' parts largely cancel, can be much further off."}, "notes": ["The coefficients are the independent ones of one domain, in Voigt's notation, with x along a and y in the plane of a and b. e is for a held strain, and d for a free crystal. Both change sign in the inverted crystal.", "The remaining notes are on the crystal's structure and ground state.", "The gap in r²SCAN is typically 20 to 30% too narrow, by our tests."], "values": {"largest_longitudinal_e_C_per_m2": 0.6, "largest_longitudinal_d_pC_per_N": 7.8, "largest_shear_d_pC_per_N": 16.9, "size_of_hydrostatic_d_pC_per_N": 2.9, "largest_longitudinal_g_mV_m_per_N": 71.2, "largest_thickness_coupling_k2_percent": 3.1, "largest_shear_thickness_coupling_k2_percent": 8.4, "largest_clamped_film_e31f_C_per_m2": 0.76, "largest_harvesting_figure_GPa": 5.7, "e_C_per_m2": {"e15": 0.53, "e31": 0.63, "e33": -0.3}, "d_pC_per_N": {"d15": 16.9, "d31": 5.4, "d33": -7.8}, "elastic_constants_GPa": {"C11": 126, "C12": 53.4, "C13": 43.0, "C33": 97.3, "C44": 31.0}}, "structure": {"cell": {"a": 3.862, "c": 11.58}, "sites": [["Ca", "2b", "1/3", "2/3", 0], ["Zn", "2a", 0, 0, 0.2161], ["O", "2a", 0, 0, 0.0522], ["Se", "2b", "1/3", "2/3", 0.3035]], "relaxed_in": "r²SCAN", "starting_structure": "a calculated one, made by putting other elements into a structure from the Materials Project or the Crystallography Open Database and relaxing it with the learned potential PET-OMat"}, "ground_state": {"method": "r²SCAN", "program": "dft", "energy_above_hull_meV_per_atom": 24, "magnetic_order": "none"}, "notes_on_the_results": {"notes": ["The longitudinal e is largest in size along any direction 58° from c, at +0.60 C/m². Of that, −0.16 comes from the electrons with the atoms held, and +0.76 from the atoms' shifts.", "A plate's most nearly longitudinal thickness vibration has a coupling k² of up to 3.1%, with the plate's normal along any direction 55° from c. Along it, the static permittivity with the cell held is 11.1, and the stiffness against stretching is 114 GPa. A shear thickness vibration's k² is up to 8.4%, with the normal along any direction normal to c. Its motion is along (x, y, z) = (0.00, 0.00, 1.00) if the normal lies along x, with an e of 0.53 C/m² in size and a stiffness at zero field of 31.0 GPa. The static permittivity along that normal is 10.9.", "In a film that its substrate holds in the plane, the transverse coefficient e₃₁,f, which is the charge on its faces for a stretch in the plane, is up to 0.76 C/m² in size, with the film's normal along c. With that normal, e₃₁,f is +0.76 C/m² for any stretch in the plane. Of the +0.76, −0.32 comes from the electrons with the atoms held, and +1.08 from the atoms' shifts, to which the vibration at 151 cm⁻¹ (52% Ca and 46% Se, by kinetic energy) gives +0.68. The harvesting figure e₃₁,f²/ε is up to 5.7 GPa, with the normal along c, where the film's relative permittivity is 11.5.", "In size, the largest longitudinal d is 7.8 pC/N, along c. The largest voltage coefficient g of a plate with electrodes on its faces, which is d over the free crystal's permittivity, both along its normal, is 71.2 mV m/N, along c. The largest shear coefficient of any cut is 16.9 pC/N in size, with the field along any direction normal to c, and the shear in a plane that contains the field. The hydrostatic coefficient, which is the polarisation that an equal pressure on all sides gives, is 2.9 pC/N in size. For a field along the polar axis, in whichever sense gives the larger result, the least of the three principal strain coefficients is −5.4 pC/N."]}, "run_times": {"this_property": ["r²SCAN DFPT Γ-point phonons, permittivity and Born charges with their ground state (8 atoms, 147 k-points, further k-points of its own for the field's response): 30 s on 16 vCPUs (AMD EPYC).", "r²SCAN single point with Berry-phase polarisation, 5 runs (8 atoms, 147 k-points): 7 to 21 s each on 4 vCPUs (AMD EPYC), summing to 56 s.", "Together these used 12 vCPU-minutes."]}}